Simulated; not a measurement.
{"property": "the formation energy and dipole of a step, from a vicinal face", "crystal": "RuAl, in the B2 structure", "terrace": "Al-ended (100)", "step": "the step along [011]", "vicinal_face": "(2 -1 1)", "PBEsol_sizes_ang": {"terraces' width": 4.21, "step's period": 4.21, "step's height": 2.98}, "series": ["The step along [011] on Al-ended RuAl(100), by the terraces' width", "The step along [011] between Al-ended (100) terraces, on the (2 -1 1) faces of B2 crystals, by the crystal"], "method": "Plane-wave PAW DFT in VASP 6.6.1, in r²SCAN+rVV10, PBEsol, RPBE and LDA, with the datasets Al and Ru (made for PBE), a cutoff of 400 eV and 0.3 eV of first-order Methfessel–Paxton smearing, from which the energies are extrapolated to none. In rVV10, b is 11.95. PBEsol relaxed the atoms, keeping their symmetry, until no force passed 0.010 eV/Å, with rough real-space projectors and 36 k-points in the whole zone. Each method's energy is a single point on that structure, stretched to the method's own bulk lattice, on 176 k-points in PBEsol and as dense a mesh in the others. Each slab's energy includes a small correction for the truncation of its Ewald sum. The runs have no spin. There is no spin–orbit, zero-point or thermal term. No reconstruction was tried, though some real faces and edges have one.", "definitions": "A vicinal face is a regular staircase of terraces and steps, each one layer high. The step's energy is the face's energy less that of its terraces, for each period or length of step, so it includes the steps' interaction at this spacing. The terraces' part is read from a straight line through the energies of relaxed flat slabs of 3 to 9 layers, whose single points have 1444 k-points, at as many Ru atoms for the area projected on the terrace. That fit, and the mean that gives the terrace's work function, weight the thicker slabs more. The edge can end at different rows of atoms, and 3 such endings are given, from the lowest in PBEsol up. Each is the one that lacks fewest neighbours for its composition, of those in which each of the layer's planes ends in a whole row. Compositions that are off by 1.5 atoms or more in each period weren't tried, nor edges with a singly bonded atom. No edge with partly filled rows or swapped atoms was tried. An edge with more or less Al has an energy that depends on the chemical potentials. It's given midway between the limits that the pure elements set at 0 K, and at each limit, though other compounds may narrow that range. This terrace's planes have each element in turn, and a layer is one of each. Its surface energy is given at the midway potentials too, where its other ending may be the lower. The dipole is the fall in the work function from the flat terrace's, times the face's area for each period of step and the vacuum's permittivity, and is positive with its positive end outward. Each slab was cut from the bulk crystal with a centre of inversion, so that its two faces are alike, and no atom is held. Lengths are in Å, and atoms are listed from the outermost in. Neighbours are those within 3.09 Å as cut. An atom's move and the mean change in its distances to them are from the slab as cut. Its d centre is the mean energy of its filled d states, relative to the Fermi level.", "known_errors": "This method missed our check against 13 measured step energies, some of which are free energies at high temperature. r²SCAN+rVV10's median error was 17% (PBEsol 11%, LDA 14%, RPBE 41%), within our mark of 20%, but only 61% of clearly different pairs came in the right order, where we asked for 80%. Its eight values on Cu, Ag, Pt and Pb were all within 20%, and two on TiN(100) within 31%. On Nb(110) it was five times the measured value, whose surface probably held oxygen. Its dipoles were 28% under the measured one on Cu(111), and 76% under on Pt(111). In PBEsol tests, steps' energies on Cu(111), Cu(100), Ru(0001), Mo(110) and Ir(111) stayed within ±1.5% in slabs 16 to 24 Å thick. Al's were up to 17% higher at 18 Å than at 24 Å with a denser k-mesh and wider smearing, and their dipoles were up to 3.5 times as large, or of the other sign. From 24 to 36 Å, four of Al's then stayed within ±3%, though their dipoles still moved by 10 to 28%. One on Ir(110) varied by ±9% from 18 to 30 Å, one on Pb(100) by ±10% from 18 to 24 Å, and one on Pb(111) by ±13% from 18 to 36 Å. On wide terraces of Cu and Ag, a k-mesh 1.7 times as dense each way moved them by 1 to 3%. Relaxing in each method moved those on Cu, Ru, Mo and TiN(100) by at most 0.5%. None of 13 steps found a lower structure when shaken in a cell twice as long.", "endings": [{"ending": "the first, in which the atom with fewest neighbours is Al, with 6, and each period has no excess of either element", "step_energy_meV_per_period": {"r²SCAN+rVV10": 1509, "PBEsol": 1355, "RPBE": 1192, "LDA": 1356}, "step_energy_meV_per_ang": {"r²SCAN+rVV10": 357.9, "PBEsol": 321.7, "RPBE": 279.1, "LDA": 323.8}, "agreement": "The methods agree on its sign, and their range is 23% of their mean.", "changes_in_PBEsol's_energy_per_period_in_numerical_checks": {"a slab about 13 Å thick in place of 18": "-16 meV (1%)", "a k-mesh about 1.25 times as coarse each way": "+0 meV (0%)", "the two flat slabs of the nearest thicknesses in place of the line through all": "+5 meV (0%)"}, "trial_with_spin": "In r²SCAN+rVV10, on the relaxation's k-mesh and begun with 1 μB on each transition-metal atom, the thinner slab kept no moment over 0.05 μB.", "vicinal_face's_surface_energy_J_per_m2": {"r²SCAN+rVV10": 2.359, "PBEsol": 2.122, "RPBE": 1.788, "LDA": 2.151}, "vicinal_face's_work_function_eV": {"r²SCAN+rVV10": 4.4, "PBEsol": 4.3, "RPBE": 4.18, "LDA": 4.42}, "step_dipole_debye_per_period": {"r²SCAN+rVV10": -0.673, "PBEsol": -0.618, "RPBE": -0.632, "LDA": -0.615}, "change_in_PBEsol's_dipole_on_the_thinner_slab": "+0.010 debye (2%)", "in_PBEsol": {"missing_neighbours_per_period_beyond_the_terraces'": 6.0, "fall_in_the_step's_energy_by_relaxation_meV_per_period": -179, "slab": {"face": "(2 -1 1)", "atoms": {"Al": 13, "Ru": 11}, "thickness_in_the_terrace's_layers": 5.5, "cell_ang": [[4.211, 0.0, 0.0], [0.0, 5.157, 0.0], [0.0, 0.0, 26.6]], "upper_face's_atoms_that_lack_neighbours": ["Al at 0.00 2.84 20.42; 6 neighbours; moved by +0.00 +0.26 -0.17; bonds -2.4%", "Al at 2.11 0.84 19.36; 10 neighbours; moved by +0.00 -0.02 -0.02; bonds +0.4%", "Ru at 2.11 3.41 19.35; 10 neighbours; moved by +0.00 -0.03 -0.03; bonds -1.3%; d centre -2.05 eV", "Ru at 0.00 1.74 18.15; 13 neighbours; moved by +0.00 +0.02 -0.01; bonds -0.4%; d centre -2.14 eV", "Al at 0.00 4.35 18.14; 13 neighbours; moved by +0.00 +0.05 -0.02; bonds -0.8%"]}}}, {"ending": "the second, in which the atom with fewest neighbours is Al, with 4, and each period has 1 more Al atom than the crystal and its terraces would have", "step_energy_meV_per_period": {"r²SCAN+rVV10": 2074, "PBEsol": 1908, "RPBE": 1752, "LDA": 1884}, "step_energy_meV_per_ang": {"r²SCAN+rVV10": 492.0, "PBEsol": 453.0, "RPBE": 410.1, "LDA": 449.9}, "agreement": "The methods agree on its sign, and their range is 17% of their mean.", "step_energy_at_the_Ru-rich_limit_meV_per_period": {"r²SCAN+rVV10": 2774, "PBEsol": 2522, "RPBE": 2381, "LDA": 2512}, "step_energy_at_the_Al-rich_limit_meV_per_period": {"r²SCAN+rVV10": 1373, "PBEsol": 1294, "RPBE": 1122, "LDA": 1256}, "changes_in_PBEsol's_energy_per_period_in_numerical_checks": {"a slab about 13 Å thick in place of 18": "+8 meV (0%)", "a k-mesh about 1.25 times as coarse each way": "+3 meV (0%)", "the two flat slabs of the nearest thicknesses in place of the line through all": "+12 meV (1%)"}, "trial_with_spin": "In r²SCAN+rVV10, on the relaxation's k-mesh and begun with 1 μB on each transition-metal atom, the thinner slab kept no moment over 0.05 μB.", "vicinal_face's_surface_energy_J_per_m2": {"r²SCAN+rVV10": 2.775, "PBEsol": 2.53, "RPBE": 2.189, "LDA": 2.545}, "vicinal_face's_work_function_eV": {"r²SCAN+rVV10": 4.19, "PBEsol": 4.09, "RPBE": 4.01, "LDA": 4.2}, "step_dipole_debye_per_period": {"r²SCAN+rVV10": -0.551, "PBEsol": -0.5, "RPBE": -0.529, "LDA": -0.493}, "change_in_PBEsol's_dipole_on_the_thinner_slab": "+0.030 debye (6%)", "in_PBEsol": {"missing_neighbours_per_period_beyond_the_terraces'": 12.0, "fall_in_the_step's_energy_by_relaxation_meV_per_period": -70, "slab": {"face": "(2 -1 1)", "atoms": {"Al": 14, "Ru": 10}, "thickness_in_the_terrace's_layers": 5.0, "cell_ang": [[4.211, 0.0, 0.0], [0.0, 5.157, 0.0], [0.0, 0.0, 27.8]], "upper_face's_atoms_that_lack_neighbours": ["Al at 3.16 3.48 21.58; 4 neighbours; moved by +0.00 +0.05 -0.22; bonds -4.6%", "Al at 1.05 1.82 20.44; 8 neighbours; moved by +0.00 +0.10 -0.15; bonds -2.7%", "Ru at 3.16 2.58 19.41; 11 neighbours; moved by +0.00 +0.00 +0.04; bonds -1.1%; d centre -2.63 eV", "Al at 3.16 0.00 19.30; 11 neighbours; moved by +0.00 +0.00 -0.07; bonds -1.2%", "Ru at 1.05 0.90 18.18; 13 neighbours; moved by +0.00 +0.04 +0.02; bonds -0.4%; d centre -2.27 eV", "Al at 1.05 3.50 18.15; 13 neighbours; moved by +0.00 +0.06 -0.01; bonds -0.4%"]}}}, {"ending": "the third, in which the atom with fewest neighbours is Ru, with 8, and each period has 1 fewer Al atom than the crystal and its terraces would have", "step_energy_meV_per_period": {"r²SCAN+rVV10": 2436, "PBEsol": 2365, "RPBE": 1986, "LDA": 2467}, "step_energy_meV_per_ang": {"r²SCAN+rVV10": 577.9, "PBEsol": 561.6, "RPBE": 464.9, "LDA": 589.1}, "agreement": "The methods agree on its sign, and their range is 21% of their mean.", "step_energy_at_the_Ru-rich_limit_meV_per_period": {"r²SCAN+rVV10": 1735, "PBEsol": 1751, "RPBE": 1357, "LDA": 1839}, "step_energy_at_the_Al-rich_limit_meV_per_period": {"r²SCAN+rVV10": 3136, "PBEsol": 2979, "RPBE": 2615, "LDA": 3095}, "changes_in_PBEsol's_energy_per_period_in_numerical_checks": {"a slab about 13 Å thick in place of 18": "-3 meV (0%)", "a k-mesh about 1.25 times as coarse each way": "-1 meV (0%)", "the two flat slabs of the nearest thicknesses in place of the line through all": "-2 meV (0%)"}, "trial_with_spin": "In r²SCAN+rVV10, on the relaxation's k-mesh and begun with 1 μB on each transition-metal atom, the thinner slab kept up to 0.82 μB on an atom, and changed in energy by -19 meV for each period of step, with its terrace and all that lies beneath.", "vicinal_face's_surface_energy_J_per_m2": {"r²SCAN+rVV10": 3.042, "PBEsol": 2.868, "RPBE": 2.357, "LDA": 2.98}, "vicinal_face's_work_function_eV": {"r²SCAN+rVV10": 4.66, "PBEsol": 4.63, "RPBE": 4.42, "LDA": 4.82}, "step_dipole_debye_per_period": {"r²SCAN+rVV10": -0.821, "PBEsol": -0.807, "RPBE": -0.77, "LDA": -0.841}, "change_in_PBEsol's_dipole_on_the_thinner_slab": "-0.004 debye (0%)", "in_PBEsol": {"missing_neighbours_per_period_beyond_the_terraces'": 4.0, "fall_in_the_step's_energy_by_relaxation_meV_per_period": -278, "slab": {"face": "(2 -1 1)", "atoms": {"Al": 12, "Ru": 12}, "thickness_in_the_terrace's_layers": 6.0, "cell_ang": [[4.211, 0.0, 0.0], [0.0, 5.157, 0.0], [0.0, 0.0, 25.4]], "upper_face's_atoms_that_lack_neighbours": ["Al at 1.05 1.63 19.30; 8 neighbours; moved by +0.00 -0.09 -0.09; bonds -1.5%", "Ru at 1.05 4.22 19.26; 8 neighbours; moved by +0.00 -0.07 -0.13; bonds -2.1%; d centre -1.72 eV", "Ru at 3.16 2.69 18.25; 12 neighbours; moved by +0.00 +0.11 +0.08; bonds +0.0%; d centre -2.16 eV", "Al at 3.16 0.09 18.18; 12 neighbours; moved by +0.00 +0.09 +0.01; bonds -0.5%"]}}}], "terrace's_surface_energy_J_per_m2": {"r²SCAN+rVV10": 1.529, "PBEsol": 1.375, "RPBE": 1.143, "LDA": 1.396}, "terrace's_work_function_eV": {"r²SCAN+rVV10": 3.24, "PBEsol": 3.23, "RPBE": 3.12, "LDA": 3.34}, "crystal's_formation_energy_eV_per_formula_unit": {"r²SCAN+rVV10": -1.4, "PBEsol": -1.23, "RPBE": -1.26, "LDA": -1.26}, "bulk_lattices_ang": {"r²SCAN+rVV10": {"a": 2.981}, "PBEsol": {"a": 2.978}, "RPBE": {"a": 3.02}, "LDA": {"a": 2.961}}, "doubts": ["Some of these results are doubtful; see the notes after them."], "notes_on_the_results": {"doubts": ["Of the third ending: In r²SCAN+rVV10, spin lowers the thinner slab by 19 meV for each period of step, so that method's values, which are without spin, aren't of its lowest state. The other methods weren't tried with spin."]}, "run_times": ["r²SCAN+rVV10 fit of a bulk lattice, in VASP, 3 runs (1 to 2 atoms): 104 to 517 s each on 16 vCPUs (AMD EPYC).", "PBEsol fit of a bulk lattice, in VASP, 3 runs (1 to 2 atoms): 15 to 189 s each on 16 vCPUs (AMD EPYC).", "RPBE fit of a bulk lattice, in VASP, 3 runs (1 to 2 atoms): 18 to 158 s each on 16 vCPUs (AMD EPYC, Intel Xeon).", "LDA fit of a bulk lattice, in VASP, 3 runs (1 to 2 atoms): 18 to 156 s each on 16 vCPUs (AMD EPYC).", "PBEsol relaxation of a slab, in VASP, 13 runs (7 to 24 atoms): 110 to 698 s each on 16 vCPUs (AMD EPYC, Intel Xeon).", "r²SCAN+rVV10 single point of a slab, in VASP, 19 runs (7 to 24 atoms): 199 to 2,572 s each on 16 vCPUs (AMD EPYC, Intel Xeon).", "PBEsol single point of a slab, in VASP, 16 runs (7 to 24 atoms): 81 to 1,022 s each on 16 vCPUs (AMD EPYC, Intel Xeon).", "RPBE single point of a slab, in VASP, 10 runs (7 to 24 atoms): 91 to 692 s each on 16 vCPUs (AMD EPYC).", "LDA single point of a slab, in VASP, 10 runs (7 to 24 atoms): 93 to 705 s each on 16 vCPUs (AMD EPYC, Intel Xeon)."]}